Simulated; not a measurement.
{"step": "Mo(C6H6)2* → Mo(cyclo[CCHCHCHCHCH])(C6H6)* + H*", "abbreviations": {"C6H6": "benzene, C6H6"}, "face": "Mo₅Si₃(110)", "about": "Part of a network of reactions for the thermal atomic layer deposition of Mo5Si3 on itself. The slab was cut from the crystal at rev-vdW-DF2's lattice (a = 9.661, c = 4.905 Å), and is 6.8 Å thick, with its lowest 39% of atoms held and Si outermost. In rev-vdW-DF2 it had the lowest surface energy of 18 endings of 3 low-index faces that aren't polar, each in its smallest cell, at chemical potentials midway between those of the film's equilibria with its two neighbouring solids. In rev-vdW-DF2's tests of this slab with Cl, CO and an adatom, a finer k-mesh than the energies' moved an energy of adsorption by up to 0.01 eV (0.7%), a wider cell (where the site was the same) by 0.010 eV (0.5%), and more held layers by 0.11 eV (5.8%), where the percentages are of those energies' mean size.", "method": "Plane-wave PAW DFT in our DFT code. rev-vdW-DF2 made the structures and vibrations, from starts that learned potentials proposed, and r²SCAN+rVV10, optB88-vdW and RPBE are single points on those structures. optB88-vdW is close kin to rev-vdW-DF2, so their agreement shows little, and RPBE has no dispersion, so it binds large fragments too weakly. A star marks what is adsorbed. Each fragment is alone in its cell on a clean face, where a film that grows is crowded and rough. Energies are electronic, with no zero-point energy unless they say so. The slab is Mo50Si40, with its lowest 35 atoms held, in a cell of 1.68 nm² by 25 Å, with a dipole correction. Its k-mesh is 2×2 shifted for structures and 3×3 shifted for energies, which are extrapolated from a Gaussian smearing of 0.2 eV. Each energy had a search for lower electronic states. rev-vdW-DF2's also tested for a magnet, and the other methods have spin only where it found one. Wavenumbers are with the slab held still, so by the reduced mass the stretch of a bond to one of its atoms is too low, by up to about half where that atom is much the lighter. Reactants and products are each at their lowest found, and apart, from runs that aren't among those timed here. For a metal complex that any cycle doses, a whole silane, H2, O2, O3 and N2O, that is only among the forms in which it lands from the gas. Free molecules and solids were relaxed in rev-vdW-DF2 too, in cells and meshes of their own, and each method has one cutoff for them and the slab. Atoms count as bonded within 1.22 times the sum of their covalent radii plus 0.1 Å, and hollows of different stacking aren't told apart.", "search": "The learned potential PET-MAD began 18 scans and 40 guesses with the bonds half made, and refined the lowest, which it also tried at 24 other places. Another learned potential climbed from 32 copies of the lowest tops. DFT tried 2 of the lowest paths, and a lower one may exist. Moves between sites and conformers are taken to be faster than the step. One calculator jumped between all these structures, which is the likely cause of any warning on its trajectory's energy.", "known_errors": ["Against 15 barriers of small molecules on Ru, Rh, Ir and NiAl, derived from measurements (three are those of functionals that match molecular beams, one of them RPBE), the mean absolute error was 0.41 eV (46% of the mean size) in rev-vdW-DF2, 0.50 (55%) in r²SCAN+rVV10, 0.35 (39%) in optB88-vdW and 0.16 (18%) in RPBE. On average rev-vdW-DF2 put the 7 from the gas 0.56 eV (77%) too low, the 5 splittings on the surface 0.29 eV (31%) too low and the 3 recombinations 0.28 eV (22%) too high. In rev-vdW-DF2, 29 differences between them of over 0.2 eV (0.87 on average) were 58% off, and 86% had the right sign. So rev-vdW-DF2 missed our pass mark (0.2 eV and 25%, with differences under 50% off and 85% right in sign). RPBE met it. Trends between faces are barely tested. No measured case had a halogen, a precursor or a large ligand, or was on Mo or a silicide.", "In all 26 whole reactions that were checked against tabulated enthalpies (of metal halides, carbonyls and RuO₄), all four methods put the way from the gaseous precursor to the film too far uphill, by a mean 1.6 to 1.9 eV a molecule (47% to 57% of the mean size). Their spread doesn't show this error, and how it's shared among the steps is unknown.", "A random 162 steps were searched again on PET-MAD alone, about three times as hard and from another seed. In rev-vdW-DF2 its top was over 0.1 eV lower (about 14% of a typical barrier) in 24, and that much higher in 11. Only 10 of the lower ones were converged saddles that lead to the products, and those were at most 0.5 eV lower.", "As a test of the program alone, VASP made r²SCAN+rVV10 single points on the same structures for 1099 steps of smaller fragments without spin. Its barriers differed from our DFT code's by a mean 0.004 eV (0.6% of their mean size), and by at most 0.03."], "outcome": "The top is a saddle that was converged on DFT's forces, with a negative curvature along its mode. DFT relaxations from its two sides gave the structures before and after it. Those could stop at 0.05 eV/Å, so either may be a shelf and no true minimum.", "top_above_the_reactants_eV": {"rev-vdW-DF2": 0.72, "r²SCAN+rVV10": 0.8, "optB88-vdW": 0.85, "RPBE": 1.42, "range": "0.70 eV, 74% of their mean size (0.13 eV without RPBE)"}, "top_above_the_free_molecule_eV": {"rev-vdW-DF2": -0.35, "r²SCAN+rVV10": -0.41, "optB88-vdW": -0.35, "RPBE": 1.26, "range": "1.67 eV, 282% of their mean size (0.06 eV without RPBE)", "signs": "differ, but only by RPBE's"}, "reaction_energy_eV": {"rev-vdW-DF2": -1.98, "r²SCAN+rVV10": -2.07, "optB88-vdW": -1.93, "RPBE": -1.09, "range": "0.98 eV, 55% of their mean size (0.14 eV without RPBE)", "signs": "agree"}, "rates": {"about": "By transition-state theory, at kT/h over the highest in free energy of the top and the two sides, with no tunnelling, diffusion or count of equivalent paths. Where two fragments meet, a constant is per site, and is to be multiplied by both coverages. The adsorbate's atoms vibrate harmonically on a rigid slab, with imaginary modes and those under 50 cm⁻¹ raised to that, which understates the entropy of what is loosely bound.", "°C": [200, 300, 400], "forward": {"rev-vdW-DF2_zero_point_change_to_the_top_eV": -0.2, "rev-vdW-DF2_prefactor_over_the_top_at_300_°C_per_s": "1.3e+12", "log10_rate_constant_per_s": {"rev-vdW-DF2": [6.5, 7.6, 8.3], "r²SCAN+rVV10": [5.7, 6.8, 7.7], "optB88-vdW": [5.1, 6.4, 7.3], "RPBE": [-0.9, 1.4, 3.1], "range": [7.4, 6.2, 5.2], "range_without_RPBE": [1.4, 1.2, 1.0]}}, "backward": {"rev-vdW-DF2_zero_point_change_to_the_top_eV": -0.07, "rev-vdW-DF2_prefactor_over_the_top_at_300_°C_per_s": "8.5e+12", "log10_rate_constant_per_s": {"rev-vdW-DF2": [-15.1, -10.1, -6.7], "r²SCAN+rVV10": [-16.9, -11.7, -8.0], "optB88-vdW": [-15.9, -10.8, -7.3], "RPBE": [-13.0, -8.4, -5.2], "range": [3.9, 3.3, 2.8], "range_without_RPBE": [1.8, 1.6, 1.3]}}, "from_the_gas": {"about": "Of an ideal gas that is trapped at every collision, and then either leaves or takes this step, on 15 sites a nm².", "collisions_per_site_and_s_at_10_Pa": [5100.0, 4600.0, 4300.0], "log10_chance_per_collision": {"rev-vdW-DF2": [-0.1, -0.3, -0.6], "r²SCAN+rVV10": [0.0, -0.1, -0.3], "optB88-vdW": [-0.1, -0.3, -0.6], "RPBE": [-16.4, -14.1, -12.5], "range": [16.4, 14.0, 12.2], "range_without_RPBE": [0.1, 0.2, 0.3]}}}, "in_rev-vdW-DF2": {"apart": {"Mo(C6H6)2*": "no bond to the slab", "Mo(cyclo[CCHCHCHCHCH])(C6H6)*": "Mo to 1 Mo and 2 Si; C to 2 Mo", "H*": "H to 2 Mo"}, "along_the_path": {"before": {"eV_against_the_top_on_the_structures_mesh": -0.33, "parting_C24–H25_Å": 1.16, "bonded": "C to 2 Mo; H to 1 Mo"}, "top": {"eV_against_the_top_on_the_structures_mesh": 0.0, "parting_C24–H25_Å": 1.62, "bonded": "C to 1 Mo; C to 2 Mo; H to 1 Mo"}, "after": {"eV_against_the_top_on_the_structures_mesh": -0.32, "parting_C24–H25_Å": 2.39, "bonded": "C to 1 Mo; C to 2 Mo; H to 1 Mo and 1 Si"}}, "at_the_top": {"bonds_to_the_slab_Å": {"C14–Mo(s)": [2.65], "C24–Mo(s)": [2.24, 2.45], "H25–Mo(s)": [1.8]}, "own_bonds_Å": {"Mo1–C2": 2.27, "Mo1–C4": 2.29, "C2–C4": 1.43, "Mo1–C6": 2.31, "C4–C6": 1.42, "Mo1–C8": 2.29, "C6–C8": 1.42, "Mo1–C10": 2.28, "C8–C10": 1.43, "Mo1–C12": 2.29, "C2–C12": 1.42, "C10–C12": 1.42, "Mo1–C14": 2.28, "Mo1–C16": 2.25, "C14–C16": 1.44, "Mo1–C18": 2.3, "C16–C18": 1.42, "Mo1–C20": 2.28, "C18–C20": 1.42, "Mo1–C22": 2.24, "C20–C22": 1.42, "Mo1–C24": 2.37, "C14–C24": 1.47, "C22–C24": 1.46}, "bader_charge_e": -0.2, "bader_charges_e": {"Mo1": 1.09, "C2": -0.12, "C4": -0.11, "C6": -0.11, "C8": -0.12, "C10": -0.11, "C12": -0.11, "C14": -0.21, "C16": -0.12, "C18": -0.1, "C20": -0.11, "C22": -0.15, "C24": -0.4}, "work_function_eV": {"clean": 4.94, "with_it": 3.76}, "d_band_centre_of_the_bonded_atoms_when_clean_eV": -0.32, "moment_of_the_cell_μB": 0.3, "largest_move_of_a_slab_atom_Å": 0.2, "wavenumbers_cm-1": "951i 34 39 49 56 71 114 127 167 200 283 342 346 350 384 396 409 419 426 443 579 586 592 603 614 617 658 766 773 807 826 836 842 849 865 889 895 910 917 961 967 985 988 990 998 1011 1108 1113 1120 1126 1128 1205 1297 1310 1353 1365 1372 1415 1419 1432 1440 1466 1480 1482 3031 3053 3059 3060 3072 3077 3077 3085 3087 3091 3094", "structure_Å": "Mo1 0.00 0.00 3.39; C2 -0.92 -0.33 5.44; H3 -0.73 -1.17 6.11; C4 -1.97 -0.41 4.48; H5 -2.59 -1.30 4.41; C6 -2.19 0.68 3.59; H7 -2.98 0.62 2.84; C8 -1.36 1.83 3.64; H9 -1.50 2.64 2.93; C10 -0.31 1.90 4.60; H11 0.35 2.77 4.63; C12 -0.11 0.83 5.52; H13 0.71 0.88 6.24; C14 0.09 -1.45 1.63; H15 -0.84 -1.93 1.30; C16 0.76 -2.02 2.76; H17 0.45 -3.01 3.13; C18 1.86 -1.35 3.34; H19 2.39 -1.80 4.19; C20 2.22 -0.06 2.88; H21 3.04 0.48 3.36; C22 1.50 0.56 1.82; H23 1.79 1.57 1.51; C24 0.48 -0.15 1.07; H25 -0.91 0.66 0.84; Mo(s) 1.06 -1.58 -0.83; Mo(s) -0.26 0.77 -0.84"}}, "notes": ["Mo(C6H6)2* is taken as it lands from the gas, with no full bond from its Mo to the slab. A form with one may be much lower, and may be the one in which it lands on another face.", "Whatever has over nine atoms other than H is in a wider cell than the rest. Each energy is taken against its own cell's clean slab."], "run_times": ["a search for a fragment's poses with the learned potential PET-MAD (115 atoms): 1,255 s on 16 vCPUs (AMD EPYC).", "a search for a step's saddles with the learned potential PET-MAD (115 atoms): 942 s on 16 vCPUs (AMD EPYC).", "rev-vdW-DF2 search for a saddle and its ends in our DFT code, with the learned potential PET-MAD choosing the steps, 2 runs (115 atoms): 747 to 1,349 s each on 16 vCPUs (AMD EPYC).", "rev-vdW-DF2 relaxation of a slab in our DFT code (90 atoms): 49 s on 16 vCPUs (AMD EPYC).", "rev-vdW-DF2 single point on a slab in our DFT code, with a search for lower electronic states, 3 runs (90 to 115 atoms): 79 to 1,434 s each on 16 vCPUs (AMD EPYC, Intel Xeon).", "r²SCAN+rVV10 single point on a slab in our DFT code, with a search for lower electronic states (90 atoms): 182 s on 16 vCPUs (AMD EPYC).", "optB88-vdW single point on a slab in our DFT code, with a search for lower electronic states (90 atoms): 248 s on 16 vCPUs (Intel Xeon).", "RPBE single point on a slab in our DFT code, with a search for lower electronic states (90 atoms): 86 s on 16 vCPUs (AMD EPYC).", "searches for saddles and their ends with a learned potential, and not DFT (115 atoms): 23 s on one shared H100.", "r²SCAN+rVV10 single point on a slab in our DFT code, with a search for lower electronic states (115 atoms): 373 s on 32 vCPUs (AMD EPYC).", "optB88-vdW single point on a slab in our DFT code, with a search for lower electronic states (115 atoms): 834 s on 32 vCPUs (Intel Xeon).", "RPBE single point on a slab in our DFT code, with a search for lower electronic states (115 atoms): 213 s on 32 vCPUs (AMD EPYC).", "rev-vdW-DF2 force constants of an adsorbate by finite differences in our DFT code, 5 runs (115 atoms): 658 to 1,227 s each on 16 vCPUs (AMD EPYC, Intel Xeon)."]}